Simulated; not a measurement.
{"material": "amorphous SiO₂/largely crystalline HfO₂ with an oxide layer of 75% U and 25% Yb", "family": "dipole layers between amorphous silica and largely crystalline hafnia", "design": {"dopant": "U", "codopant": "Yb", "share": 25}, "added_cations_1e14_per_cm2": {"U": 5.44, "Yb": 1.81}, "method": "Learned potentials made this structure. NEP89 quenched the two films, and PET-MAD relaxed them, and then, with every mass set to 25 u, melted the middle of the stack at 5000 K, held it at 3200 K for 4.5 ps, cooled it to 1400 K in 9 ps and then to 100 K, and relaxed it. r²SCAN in VASP at 420 eV (PAW, Γ point, dipole correction) then relaxed it for up to 12 steps, towards 0.12 eV/Å. Atoms tagged 0 stayed where the potentials put them, and those tagged 2 moved as one body. A threshold shift is the vacuum step of a blank, which is the same stack with a layer of HfO₂, less this stack's. The learned potential is poor for open 4f shells, so it melted Lu in place of Yb, and only the DFT relaxation tells the two apart. There Yb is trivalent, with its 4f electrons held in the core, so their levels are left out of the gap. Our DFT code has no PAW file of Eu, Gd or Yb with 4f in the core, so VASP calculated these cells. The undoped ones are our DFT code's.", "check_against_measurements": "This method missed its check: for six elements, differences between mean shifts were 0.32 V off, where 0.25 was allowed and predicting no change gives 0.44. That supports a large change's direction, and not its size. The other quantities are unchecked. No measured shift was compared for U. No measured shift was compared for Yb.", "limits": "There is no silicon channel, gate metal or fixed charge, and the layer was put at the interface by hand. The potentials have no explicit long-range electrostatics. PET-MAD's energies favour large dipoles more than r²SCAN's do, so it probably exaggerates differences between layers. The slab's free faces can set its gap. The melt's height is fixed by an assumed volume for each oxide, which the added thickness mostly repeats.", "note": "This is one small glass. Its step scatters from glass to glass by 0.6 to 1.2 V, depending on the layer, so only the mean of many is a prediction. A state's shares are of its weight inside VASP's PAW spheres, and another division would give other shares.", "zero_of_the_shifts": "The blank only adds HfO₂ to HfO₂, which should shift nothing, yet its vacuum step lies 0.26 ± 0.05 V from that of the stack with no layer, for an unknown cause. So the zero of these shifts is unsure by about that much, and those from the blank were mostly more negative than the measured ones. This layer's mean shift is negative from the blank and positive from the stack with no layer, so the calculation doesn't show which way it moves a threshold.", "threshold_shift_of_all_cells_V": {"mean": -0.079, "standard_error": 0.065, "cells": 127, "mean_from_the_stack_with_no_layer": 0.186}, "r2SCAN": {"vacuum_step_hafnia_less_silica_eV": -1.105, "slab_gap_eV": 1.54, "highest_filled_state_shares": {"O": 0.95, "Si": 0.0, "Hf": 0.05, "U": 0.0, "Yb": 0.0}, "lowest_empty_state_shares": {"O": 0.04, "Si": 0.0, "Hf": 0.0, "U": 0.96, "Yb": 0.0}, "threshold_shift_V": -0.312, "largest_force_left_eV_per_angstrom": 0.394, "dopants": {"U": {"effective_coordination_number": 5.16, "oxygen_bond_angstrom": 2.059, "share_of_its_oxygens_on_Si": 0.3, "share_of_its_oxygens_on_Hf": 0.47}, "Yb": {"effective_coordination_number": 4.56, "oxygen_bond_angstrom": 2.137, "share_of_its_oxygens_on_Si": 0.64, "share_of_its_oxygens_on_Hf": 0.27}}, "Si_O_Si_bridges": 41, "oxygens_on_one_Si": 14, "O_O_bonds": 0}, "structure_from_the_learned_potentials": {"cell_angstrom": [10.5, 10.5, 30.0], "elements": "O O O O O O Si O O O O O Si Si O O Si O O Si O O Si Si O O O Si O Si Si O O O O O Si O O O Si O O Si Si Si O Si Si Si Si Si O O Si Si O O O O O Si O O Si O O O O O O O Hf O Hf Hf O Hf Hf Hf O Hf O O O O O O O Hf Hf O Hf Hf O O O O Hf O O O Hf O O O O Hf O O O O O Hf O O O Hf Hf Hf O Hf O O O Hf Hf O O O O O O O O O O Hf Hf O O O Hf O O U O U O U O O O Yb O U U O O O O O O U O Yb O O O O O O O", "tags": "11011101000011110100001111110101011001101010001011111001111110011000000121112121222212212121211121221121211211122111211112222122112212222121112211111111111111111111111111111", "positions_angstrom": [[10.244, 2.459, 11.511], [2.756, 8.943, 12.31], [5.738, 10.232, 6.202], [1.068, 0.19, 11.289], [4.262, 4.966, 12.662], [5.018, 2.28, 9.596], [6.43, 6.566, 7.43], [2.148, 6.32, 11.757], [1.25, 0.537, 7.315], [0.655, 1.933, 5.195], [3.642, 8.702, 6.64], [6.142, 5.999, 8.952], [5.547, 3.908, 12.772], [4.932, 6.497, 9.891], [10.049, 1.34, 8.988], [6.586, 9.433, 12.367], [0.728, 7.141, 7.831], [2.318, 1.988, 9.232], [9.621, 7.134, 5.284], [8.644, 1.46, 8.169], [10.139, 5.967, 7.588], [3.02, 0.403, 5.522], [2.776, 5.826, 16.188], [10.345, 0.915, 12.04], [10.251, 7.37, 12.116], [6.732, 1.24, 11.329], [0.106, 1.003, 13.658], [3.125, 4.997, 11.524], [0.461, 9.756, 5.089], [6.198, 7.866, 12.539], [0.999, 1.764, 8.352], [3.975, 5.21, 10.177], [2.16, 6.698, 7.179], [0.81, 7.176, 9.516], [6.352, 3.762, 11.33], [4.944, 6.432, 6.716], [1.363, 0.512, 5.698], [7.646, 2.407, 9.143], [0.478, 3.984, 13.506], [7.773, 0.113, 7.943], [3.775, 1.254, 9.418], [8.379, 9.39, 5.773], [10.487, 6.874, 19.276], [7.14, 9.61, 6.83], [4.124, 10.233, 6.579], [3.674, 7.267, 7.351], [6.355, 4.517, 14.079], [10.28, 2.947, 6.179], [0.652, 6.553, 11.029], [9.182, 7.282, 13.365], [2.578, 10.454, 11.901], [6.479, 2.453, 10.311], [0.007, 5.046, 11.013], [0.056, 8.493, 7.236], [9.87, 8.713, 5.783], [7.464, 0.264, 12.36], [2.633, 0.947, 13.213], [3.551, 7.261, 16.297], [3.705, 4.632, 15.755], [3.587, 4.324, 19.19], [0.031, 1.538, 19.434], [9.252, 5.818, 6.232], [8.962, 2.128, 6.717], [5.544, 7.283, 11.143], [0.563, 3.788, 11.898], [9.746, 4.379, 5.588], [3.961, 7.389, 8.946], [6.796, 8.162, 7.493], [7.65, 5.815, 6.638], [4.055, 0.388, 8.073], [0.745, 3.134, 7.495], [3.649, 0.352, 10.74], [5.246, 6.617, 23.38], [8.798, 4.152, 21.089], [3.438, 8.123, 20.742], [8.81, 5.549, 19.559], [5.246, 2.733, 24.854], [6.998, 8.206, 20.736], [3.496, 4.029, 24.484], [8.723, 0.434, 19.546], [1.746, 2.734, 24.856], [6.998, 9.28, 24.481], [10.496, 0.25, 23.095], [6.996, 2.779, 22.899], [7.011, 9.655, 19.199], [5.249, 7.985, 24.852], [5.246, 10.426, 24.906], [10.488, 4.351, 19.226], [3.494, 2.778, 22.899], [1.773, 5.52, 19.417], [3.496, 9.28, 24.481], [8.738, 9.392, 20.987], [6.994, 4.029, 24.484], [0.051, 3.03, 20.795], [5.253, 6.823, 21.187], [9.256, 5.884, 14.27], [3.496, 0.251, 23.092], [3.385, 9.422, 19.112], [8.744, 6.616, 23.382], [10.5, 8.03, 22.895], [1.817, 1.621, 21.225], [8.702, 1.623, 21.226], [10.497, 9.277, 24.483], [3.485, 1.522, 19.255], [3.498, 5.502, 23.095], [7.102, 4.378, 19.28], [8.761, 1.474, 17.632], [1.746, 6.615, 23.379], [7.662, 0.851, 13.896], [2.655, 9.478, 15.083], [5.282, 4.14, 21.021], [8.747, 7.984, 24.853], [8.746, 10.426, 24.911], [7.026, 3.039, 20.805], [1.761, 6.852, 21.196], [10.184, 9.544, 18.879], [10.497, 2.777, 22.902], [3.271, 9.16, 16.993], [10.433, 8.245, 20.717], [3.515, 2.988, 20.759], [8.707, 3.595, 15.544], [5.248, 1.366, 23.381], [3.498, 8.029, 22.897], [1.746, 5.175, 24.907], [5.246, 5.175, 24.908], [5.312, 5.502, 19.476], [1.746, 1.366, 23.383], [8.748, 2.735, 24.856], [1.793, 4.138, 20.972], [5.214, 1.578, 21.212], [8.743, 5.175, 24.91], [6.995, 5.502, 23.094], [9.518, 8.396, 14.486], [7.0, 8.03, 22.896], [1.746, 7.984, 24.85], [6.999, 0.254, 23.094], [1.747, 10.425, 24.909], [1.672, 0.361, 19.407], [10.495, 4.029, 24.486], [6.548, 1.955, 16.186], [4.972, 2.548, 13.359], [8.739, 6.842, 21.224], [8.748, 1.367, 23.385], [10.494, 5.502, 23.096], [3.28, 1.627, 15.786], [0.072, 4.642, 15.461], [0.921, 8.087, 16.757], [5.243, 0.292, 19.282], [1.717, 5.437, 17.354], [7.349, 5.485, 15.765], [6.013, 5.033, 17.085], [5.193, 9.34, 20.886], [6.894, 1.631, 19.322], [4.854, 2.994, 15.379], [1.71, 6.074, 14.9], [1.68, 0.935, 15.063], [8.322, 1.296, 15.808], [3.544, 6.805, 19.232], [5.146, 7.614, 13.699], [1.621, 9.386, 20.817], [7.213, 7.308, 15.878], [4.971, 10.203, 17.353], [2.159, 3.704, 11.514], [9.705, 8.656, 16.67], [1.897, 0.097, 17.385], [3.095, 7.677, 13.859], [8.091, 9.571, 16.671], [8.982, 0.082, 11.797], [0.826, 2.916, 15.956], [10.223, 0.16, 15.926], [7.668, 7.175, 12.792], [9.275, 5.772, 16.938], [7.053, 6.869, 19.245]]}, "structure_after_r2SCAN": {"cell_angstrom": [10.5, 10.5, 30.0], "elements": "O O O O O O Si O O O O O Si Si O O Si O O Si O O Si Si O O O Si O Si Si O O O O O Si O O O Si O O Si Si Si O Si Si Si Si Si O O Si Si O O O O O Si O O Si O O O O O O O Hf O Hf Hf O Hf Hf Hf O Hf O O O O O O O Hf Hf O Hf Hf O O O O Hf O O O Hf O O O O Hf O O O O O Hf O O O Hf Hf Hf O Hf O O O Hf Hf O O O O O O O O O O Hf Hf O O O Hf O O U O U O U O O O Yb O U U O O O O O O U O Yb O O O O O O O", "tags": "11011101000011110100001111110101011001101010001011111001111110011000000121112121222212212121211121221121211211122111211112222122112212222121112211111111111111111111111111111", "positions_angstrom": [[10.381, 2.191, 11.28], [2.953, 8.647, 12.002], [5.738, 10.232, 6.202], [1.146, -0.127, 11.165], [4.287, 4.847, 12.56], [5.02, 2.28, 9.612], [6.43, 6.566, 7.43], [2.188, 6.091, 11.631], [1.25, 0.537, 7.315], [0.655, 1.933, 5.195], [3.642, 8.702, 6.64], [6.142, 5.999, 8.952], [5.65, 3.889, 12.729], [4.897, 6.434, 9.852], [10.052, 1.3, 8.958], [6.628, 9.303, 12.188], [0.728, 7.141, 7.831], [2.318, 1.965, 9.244], [9.621, 7.134, 5.284], [8.644, 1.46, 8.169], [10.139, 5.967, 7.588], [3.02, 0.403, 5.522], [2.782, 5.3, 15.73], [10.423, 0.656, 11.86], [10.307, 7.083, 12.0], [6.816, 1.181, 11.242], [0.163, 0.794, 13.467], [3.177, 4.782, 11.391], [0.461, 9.756, 5.089], [6.26, 7.756, 12.464], [0.999, 1.764, 8.352], [3.99, 5.086, 10.045], [2.16, 6.698, 7.179], [0.854, 7.154, 9.484], [6.419, 3.744, 11.275], [4.944, 6.432, 6.716], [1.363, 0.512, 5.698], [7.66, 2.431, 9.105], [0.317, 3.827, 13.182], [7.773, 0.113, 7.943], [3.79, 1.248, 9.402], [8.379, 9.39, 5.773], [10.632, 6.027, 18.843], [7.14, 9.61, 6.83], [4.124, 10.233, 6.579], [3.674, 7.267, 7.351], [6.514, 4.706, 13.892], [10.28, 2.947, 6.179], [0.71, 6.349, 10.883], [9.216, 7.116, 13.196], [2.678, 10.173, 11.723], [6.508, 2.422, 10.273], [0.14, 4.817, 10.694], [0.056, 8.493, 7.236], [9.87, 8.713, 5.783], [7.536, 0.117, 12.188], [2.743, 0.617, 13.082], [3.619, 6.677, 15.848], [3.603, 4.073, 15.233], [3.653, 3.483, 18.666], [0.133, 0.62, 18.962], [9.252, 5.818, 6.232], [8.962, 2.128, 6.717], [5.455, 7.127, 11.179], [0.624, 3.559, 11.617], [9.746, 4.379, 5.588], [3.961, 7.389, 8.946], [6.796, 8.162, 7.493], [7.65, 5.815, 6.638], [4.055, 0.388, 8.073], [0.745, 3.134, 7.495], [3.726, 0.266, 10.658], [5.361, 5.689, 22.826], [8.914, 3.276, 20.529], [3.537, 7.254, 20.228], [8.926, 4.712, 19.026], [5.36, 1.805, 24.299], [7.088, 7.321, 20.228], [3.61, 3.101, 23.929], [8.803, -0.406, 18.98], [1.861, 1.805, 24.302], [7.112, 8.352, 23.927], [10.611, -0.678, 22.541], [7.11, 1.851, 22.345], [7.048, 8.791, 18.772], [5.363, 7.057, 24.297], [5.36, 9.497, 24.351], [10.63, 3.513, 18.718], [3.608, 1.85, 22.344], [1.866, 4.684, 18.982], [3.611, 8.351, 23.927], [8.849, 8.566, 20.394], [7.108, 3.101, 23.929], [0.138, 2.166, 20.261], [5.37, 5.952, 20.661], [9.347, 5.835, 14.268], [3.611, -0.677, 22.537], [3.466, 8.618, 18.623], [8.858, 5.687, 22.827], [10.614, 7.102, 22.341], [1.946, 0.749, 20.701], [8.785, 0.759, 20.67], [10.611, 8.349, 23.928], [3.628, 0.705, 18.78], [3.612, 4.574, 22.54], [7.195, 3.55, 18.758], [9.046, 1.573, 17.266], [1.86, 5.687, 22.825], [7.777, 0.646, 13.723], [2.725, 9.024, 14.707], [5.38, 3.237, 20.469], [8.861, 7.056, 24.298], [8.86, 9.498, 24.356], [7.166, 2.19, 20.261], [1.909, 5.953, 20.69], [10.345, 8.721, 18.387], [10.611, 1.849, 22.347], [3.372, 8.546, 16.539], [10.528, 7.393, 20.244], [3.614, 2.158, 20.25], [8.705, 3.402, 15.044], [5.362, 0.438, 22.826], [3.612, 7.1, 22.342], [1.86, 4.247, 24.352], [5.36, 4.247, 24.354], [5.395, 4.654, 18.972], [1.86, 0.437, 22.829], [8.862, 1.806, 24.302], [1.891, 3.254, 20.475], [5.353, 0.684, 20.671], [8.857, 4.247, 24.355], [7.109, 4.573, 22.539], [9.5, 8.38, 14.156], [7.114, 7.102, 22.341], [1.86, 7.055, 24.296], [7.113, -0.675, 22.539], [1.861, 9.496, 24.354], [1.819, -0.465, 19.019], [10.61, 3.101, 23.931], [6.756, 1.588, 16.037], [5.301, 2.491, 13.384], [8.812, 6.007, 20.679], [8.862, 0.438, 22.83], [10.608, 4.573, 22.541], [3.353, 1.296, 15.647], [0.098, 4.284, 15.146], [0.95, 7.547, 16.207], [5.359, -0.546, 18.855], [1.709, 4.838, 16.871], [7.378, 5.282, 15.705], [5.855, 4.474, 16.744], [5.263, 8.461, 20.408], [7.032, 0.773, 18.773], [4.968, 2.6, 15.405], [1.706, 5.633, 14.484], [1.791, 0.507, 14.902], [8.559, 1.14, 15.544], [3.646, 5.964, 18.723], [5.287, 7.543, 13.696], [1.733, 8.494, 20.339], [7.657, 7.159, 15.808], [5.077, 9.49, 16.86], [2.248, 3.476, 11.447], [9.771, 8.312, 16.298], [2.045, -0.491, 16.978], [3.225, 7.263, 13.469], [8.364, 9.591, 16.807], [9.036, -0.119, 11.589], [0.708, 2.46, 15.509], [10.413, -0.242, 15.686], [7.726, 7.027, 12.597], [9.112, 5.086, 16.887], [7.118, 6.037, 18.692]]}, "run_times": ["melt and quench of 2 cells with the learned potential PET-MAD, 64 runs (173 atoms): 2,969 to 5,810 s each on 4 vCPUs (AMD EPYC, Intel Xeon).", "r²SCAN relaxation in VASP, 127 runs (173 atoms): 1,730 to 6,597 s each on 16 vCPUs (AMD EPYC, Intel Xeon).", "HSE06 single point in VASP, 4 runs (173 atoms): 1,782 to 3,195 s each on 16 vCPUs (AMD EPYC, Intel Xeon).", "r²SCAN relaxation in VASP, with no result as it passed its time limit: 24,004 s on 16 vCPUs (Intel Xeon)."]}